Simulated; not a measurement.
{"formula": "Yb2In", "space_group": "Pnma", "property": "orbital make-up of the electronic states", "method": {"name": "r²SCAN, with Löwdin's projections of the states", "program": "our DFT code", "known_error": "In our tests on 61 crystals, our DFT code and VASP agreed within 0.05 eV on a centre and 1 point on a share nine times in ten, but another choice of orbitals often changes a share by 10 to 60% of itself, and typically moves a centre by 0.1 eV, or by 0.3 for an early metal's d and 0.7 for a metal's p."}, "notes": ["Our DFT code projects the states on free atoms' orbitals, made orthogonal by Löwdin's method, and our own script averages over energy, so counts and shares are approximate.", "A shell's centre is the mean energy of the middle 80% of its filled states, over all its element's atoms, and its marks are the means around their 10% and 90% points. Its count includes its share of the bonds, so a formally empty shell has one too.", "Energies are from the Fermi level, and states are counted down to −12 eV, or −17 for Yb 5d, In 5s and In 5p. A shell may have gaps between its marks, so its centre is a mean and needn't be a level. Weight in a distant band can pull a mark far out, and the centre too.", "Densities of states are of both spins, and are converged to about 5%, except beside narrow peaks and in dips. Those at the Fermi level are averaged over about 0.1 eV, so beside a steep edge they take in its tail.", "The rest of the states lies in shells that aren't named, such as most elements' outer s, or in no orbital, as between the atoms. Most metals' empty p shells aren't projected on, so their neighbours' counts and shares take in part of that weight.", "The d shell of Yb is wide enough to take in part of the neighbours' states, so its weight in the filled states and at the Fermi level can be too high.", "These states are calculated without spin–orbit coupling, which would split In 5p and Yb 4f.", "The remaining notes are on the crystal's structure and ground state.", "r²SCAN binds trivalent Yb too weakly, by about 0.6 eV for each Yb atom beyond its usual error, and divalent YbCl₂ by 0.4, in our tests against measurement. It also puts Yb's filled 4f levels too high, which narrows the gap of a compound of divalent Yb or closes it."], "caution": "The crystal's structure or ground state is in some doubt; see the notes after the results.", "structure": {"cell": {"a": 6.913, "b": 5.235, "c": 9.643}, "sites": [["Yb", "4c", 0.0287, 0.25, 0.2121], ["Yb", "4c", 0.1856, 0.25, 0.571], ["In", "4c", 0.2207, 0.25, 0.8971]], "relaxed_in": "r²SCAN", "starting_structure": "a calculated one from the Materials Project"}, "values": {"filled_shells": {"Yb 5d": {"electrons_per_atom": 1.6, "centre_eV": -2.02, "lower_mark_eV": -5.6, "upper_mark_eV": -0.3}, "Yb 4f": {"electrons_per_atom": 13.8, "centre_eV": -0.33, "lower_mark_eV": -0.4, "upper_mark_eV": -0.2}, "In 5s": {"electrons_per_atom": 1.0, "centre_eV": -5.55, "lower_mark_eV": -6.5, "upper_mark_eV": -3.5}, "In 5p": {"electrons_per_atom": 2.2, "centre_eV": -1.47, "lower_mark_eV": -3.1, "upper_mark_eV": -0.4}}, "states_at_the_fermi_level_per_eV_per_atom": 1.49, "mean_states_per_eV_per_atom_in_ranges_from_the_fermi_level": {"−1.5 to 0 eV": 6.83, "−0.3 to 0 eV": 10.99, "0 to 0.3 eV": 1.01, "0 to 1.5 eV": 0.69}, "shares_at_the_fermi_level_percent": {"Yb 4f": 49, "Yb 5d": 28, "In 5p": 20, "the rest": 3}, "states_at_the_fermi_level_per_eV_per_atom_of_its_element": {"Yb 5d": 0.63, "Yb 4f": 1.09, "In 5s": 0.015, "In 5p": 0.88}}, "ground_state": {"method": "r²SCAN", "program": "our DFT code", "energy_above_hull_meV_per_atom": 0, "magnetic_order": "none"}, "notes_on_the_results": {"notes": ["Within 1.5 eV of the Fermi level the density of states, per eV and atom and averaged over about 0.1 eV, is highest (36.69) at −0.35 eV. It stays above half of that from −0.42 to −0.23 eV. Within 1.5 eV of the Fermi level it is lowest (0.23) at +0.50 eV.", "The remaining notes are on the crystal's structure and ground state.", "One compound that might be among its lowest competing phases, Yb₂₈In₁₁ (structure by analogy, space group Imm2, with 39 atoms in its primitive cell), went uncalculated, so the energy above the hull may be too low.", "Spin–orbit coupling takes the ground state's density of states at the Fermi level from 1.49 to 3.84 per eV per atom. So large a change may come from a sharp peak, and is then unreliable."]}, "run_times": {"this_property": ["Our DFT code, r²SCAN single point with density of states (12 atoms, 140 k-points, 910-point k-mesh for the density of states): 66 s on 16 vCPUs (AMD EPYC)."]}}